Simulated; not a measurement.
{"material": "amorphous Si₆₄Zn₁₄Ca₁₁P₁₁ oxide", "family": "silicate glasses and oxynitrides", "design": {"base": "Si", "second": "Zn", "second_percent": 14, "third": "Ca", "third_percent": 11, "fourth": "P", "fourth_percent": 11, "nitrogen": 0}, "nominal_atomic_percent": {"Ca": 3.92, "O": 64.35, "P": 3.92, "Si": 22.82, "Zn": 4.99}, "method": "One cell of this glass, which learned potentials quenched from the melt and DFT then relaxed. One cell's values scatter about the glass's. Springs kept the hot anions from pairing. So fast a quench leaves more disorder than a real glass has, and the composition may really crystallise or unmix. VASP then calculated the cells in r²SCAN+rVV10 at one k-point, without spin. A cell counts as relaxed if no force is over 0.15 eV/Å. A learned potential proposes how the ions follow a strain or a field, and directions in which it slides are pinned. That can leave one cell's modulus a fifth too high. The moduli are Voigt's averages, an upper bound. Neighbours are counted within 1.32 times the cation's usual distance to its three nearest anions, and their means are over the cations. The mean bond length averages each kind of bond's median. The formation energy is from the elements' crystals and molecules, whose runs had their own cutoff and k-meshes, with no correction. The electrons' responses are plain r²SCAN's. The spectrum is of independent electrons on a finer mesh, with the empty bands raised by HSE06's shift. Tauc's line is fitted where α is 30,000 to 200,000 per cm, and no gap is given where it ends well below the cells' lowest transitions. The index is at 633 nm, from ε∞ in a finite field, with that spectrum's dispersion.", "check_against_measurements": {"summary": "Against measurements on dense films and bulk glasses of oxides and oxynitrides, this method's mean error, and its root-mean-square error in a change, were: density 1% low and 5% (45 cases); Young's modulus 18% low and 21% (29 cases); index 1% high and 3% (34 cases); dielectric constant κ 3% low and 37% (76 cases); Tauc gap 13% low and 23% (31 cases, and 1 with no value). Over amorphous materials of all sorts, they were 1% high and 2% for 50 bond lengths, and 1% high and 13% for 53 coordination numbers. No formation energy or thermal conductivity was compared.", "properties": {"density": {"bar": "met", "least_change_taken_as_resolved": "12%"}, "Young's modulus": {"bar": "missed, with an error in a change of 21% (23% among films), against a bar of 11% and 64% for predicting no change", "least_change_taken_as_resolved": "26%"}, "refractive index": {"bar": "missed, with an error in a change of 4.1% among films, against a bar of 3.5% and 19% for predicting no change", "least_change_taken_as_resolved": "7%"}, "dielectric constant κ": {"bar": "missed, with an error in a change of 37% (45% among films), against a bar of 15% and 90% for predicting no change", "least_change_taken_as_resolved": "57%"}, "Tauc gap": {"bar": "missed, with an error in a change of 23%, against a bar of 9% and 39% for predicting no change", "least_change_taken_as_resolved": "26%"}, "mean bond length": {"bar": "missed, with an error in a change of 2.7% among films, against a bar of 2% and 22% for predicting no change", "least_change_taken_as_resolved": "4%"}, "mean coordination number": {"bar": "missed, with an error in a change of 13% (15% among films), against a bar of 10% and 69% for predicting no change", "least_change_taken_as_resolved": "17%"}}}, "atoms_in_the_cell": {"Ca": 4, "O": 65, "P": 4, "Si": 23, "Zn": 5}, "density_g_per_cm3": 2.766, "youngs_modulus_gpa": 72.683, "mean_coordination": 4.278, "mean_bond_length_angstrom": 1.793, "formation_energy_ev_per_atom": -2.801, "static_dielectric_constant": 5.614, "refractive_index": 1.56, "tauc_gap_ev": 6.012, "bulk_modulus_gpa": 42.573, "shear_modulus_gpa": 29.899, "electronic_dielectric_constant": 2.403, "hse06_gap_between_levels_at_gamma_ev": 5.357, "failures": [], "structure_from_the_learned_potential": {"cubic_cell_side_angstrom": 11.171, "positions_angstrom": {"Ca": [[10.1, 6.959, 2.539], [7.407, 4.405, 6.72], [1.043, 0.042, 5.542], [4.027, 5.922, 7.608]], "O": [[4.332, 3.719, 3.947], [9.259, 4.706, 2.262], [6.039, 1.917, 2.929], [6.831, 4.412, 3.454], [2.913, 10.334, 6.12], [4.506, 3.582, 0.013], [10.184, 0.497, 7.978], [0.94, 7.597, 9.699], [9.999, 10.934, 1.457], [5.145, 1.385, 7.216], [8.899, 7.859, 9.032], [5.693, 9.85, 0.677], [8.927, 2.935, 7.879], [11.129, 4.437, 7.031], [3.523, 3.655, 7.058], [6.39, 8.595, 4.412], [3.827, 5.532, 2.227], [10.974, 2.6, 3.487], [4.721, 6.179, 9.787], [9.116, 6.139, 6.89], [10.663, 10.118, 10.162], [1.69, 2.265, 5.263], [8.517, 9.264, 0.142], [1.454, 0.294, 9.176], [1.999, 4.021, 3.133], [0.184, 10.523, 3.544], [9.277, 3.188, 10.643], [1.941, 6.112, 0.172], [8.12, 1.713, 1.384], [8.506, 6.482, 4.014], [9.007, 3.952, 4.792], [4.662, 10.035, 3.016], [1.029, 2.778, 8.794], [7.221, 10.724, 2.923], [6.023, 6.081, 5.868], [2.157, 8.032, 5.189], [2.153, 1.55, 2.745], [0.215, 7.109, 7.298], [5.903, 11.127, 5.122], [3.498, 1.89, 9.085], [2.64, 8.116, 7.707], [11.083, 5.258, 10.049], [6.899, 7.425, 10.667], [0.446, 9.56, 7.81], [0.2, 6.108, 5.028], [1.957, 1.886, 0.06], [5.526, 3.576, 8.645], [3.778, 0.228, 1.117], [7.058, 6.102, 8.419], [1.266, 10.846, 1.245], [10.112, 1.716, 5.812], [2.139, 5.523, 8.877], [6.308, 2.672, 5.389], [6.729, 2.185, 10.449], [9.308, 6.774, 0.348], [8.506, 1.571, 3.864], [7.752, 0.896, 6.763], [6.815, 4.778, 10.623], [7.348, 8.164, 6.803], [3.367, 8.904, 1.206], [0.074, 8.783, 1.655], [1.259, 6.86, 2.906], [8.768, 0.597, 10.376], [2.929, 5.678, 4.632], [4.659, 8.177, 6.291]], "P": [[1.224, 6.026, 9.96], [3.33, 4.778, 3.402], [4.439, 9.957, 1.413], [0.102, 10.242, 2.077]], "Si": [[6.053, 10.082, 3.869], [8.468, 7.81, 10.648], [4.369, 2.613, 7.942], [8.156, 7.167, 7.774], [2.332, 0.901, 1.285], [9.444, 10.53, 11.128], [3.157, 8.803, 6.268], [8.376, 4.979, 3.572], [0.059, 10.768, 8.82], [10.725, 5.884, 6.524], [6.285, 1.151, 6.115], [9.198, 1.528, 7.182], [1.606, 6.729, 4.433], [5.811, 3.49, 10.304], [1.084, 8.106, 8.153], [1.41, 2.598, 3.727], [5.889, 3.204, 3.881], [6.151, 7.672, 5.746], [9.676, 2.498, 4.442], [7.469, 1.137, 2.709], [6.302, 6.164, 9.91], [8.238, 1.999, 10.975], [1.98, 1.775, 9.601]], "Zn": [[1.602, 3.416, 6.936], [9.191, 4.863, 0.357], [1.899, 7.778, 1.371], [3.743, 5.293, 0.187], [10.453, 3.666, 8.956]]}}, "structure_relaxed_by_dft": {"cubic_cell_side_angstrom": 11.131, "positions_angstrom": {"Ca": [[10.057, 6.992, 2.571], [7.354, 4.371, 6.739], [1.012, 0.034, 5.577], [4.015, 5.893, 7.621]], "O": [[4.327, 3.736, 3.961], [9.285, 4.729, 2.271], [5.991, 1.909, 2.9], [6.831, 4.387, 3.405], [2.899, 10.323, 6.17], [4.463, 3.538, 0.014], [10.153, 0.453, 7.922], [0.934, 7.538, 9.713], [9.983, 10.953, 1.455], [5.122, 1.371, 7.17], [8.843, 7.853, 9.021], [5.694, 9.832, 0.583], [8.849, 2.875, 7.84], [11.055, 4.388, 6.989], [3.496, 3.652, 6.997], [6.344, 8.547, 4.363], [3.834, 5.546, 2.26], [10.946, 2.59, 3.45], [4.679, 6.186, 9.813], [9.057, 6.113, 6.899], [10.64, 10.069, 10.145], [1.689, 2.237, 5.239], [8.488, 9.252, 0.18], [1.462, 0.27, 9.134], [1.998, 4.035, 3.151], [0.198, 10.547, 3.546], [9.247, 3.194, 10.577], [1.92, 6.061, 0.231], [8.058, 1.737, 1.338], [8.473, 6.469, 4.038], [8.981, 3.933, 4.783], [4.643, 9.963, 2.916], [1.004, 2.743, 8.728], [7.193, 10.678, 2.871], [5.996, 6.037, 5.846], [2.109, 8.042, 5.215], [2.208, 1.58, 2.715], [0.228, 7.023, 7.32], [5.838, 11.073, 5.054], [3.483, 1.889, 9.03], [2.646, 8.055, 7.718], [11.046, 5.193, 10.059], [6.895, 7.375, 10.714], [0.446, 9.481, 7.796], [0.173, 6.109, 5.016], [1.934, 1.899, 0.041], [5.483, 3.59, 8.586], [3.784, 0.232, 1.05], [6.987, 6.114, 8.417], [1.284, 10.827, 1.259], [10.07, 1.682, 5.771], [2.135, 5.471, 8.897], [6.307, 2.648, 5.358], [6.697, 2.161, 10.333], [9.345, 6.783, 0.367], [8.474, 1.57, 3.808], [7.719, 0.813, 6.699], [6.761, 4.743, 10.59], [7.307, 8.146, 6.765], [3.373, 8.872, 1.066], [0.071, 8.794, 1.68], [1.266, 6.876, 2.912], [8.756, 0.605, 10.314], [2.914, 5.69, 4.65], [4.635, 8.143, 6.258]], "P": [[1.223, 5.972, 9.978], [3.324, 4.79, 3.426], [4.439, 9.922, 1.315], [0.112, 10.251, 2.085]], "Si": [[6.016, 10.028, 3.802], [8.454, 7.793, 10.648], [4.343, 2.606, 7.877], [8.097, 7.159, 7.763], [2.352, 0.922, 1.258], [9.419, 10.511, 11.097], [3.144, 8.786, 6.289], [8.366, 4.97, 3.568], [0.065, 10.703, 8.789], [10.656, 5.847, 6.509], [6.252, 1.116, 6.064], [9.149, 1.474, 7.133], [1.587, 6.735, 4.446], [5.763, 3.465, 10.249], [1.088, 8.036, 8.162], [1.421, 2.586, 3.704], [5.876, 3.197, 3.86], [6.119, 7.631, 5.706], [9.646, 2.482, 4.406], [7.426, 1.137, 2.662], [6.264, 6.15, 9.927], [8.198, 2.008, 10.89], [1.969, 1.761, 9.545]], "Zn": [[1.578, 3.389, 6.888], [9.366, 4.854, 0.365], [1.907, 7.785, 1.377], [3.736, 5.267, 0.243], [10.395, 3.623, 8.895]]}}, "run_times": ["melt and quench on the learned potential PET-MAD-S 1.6 (with VASP's single points, to correct its pressure), 6 runs (101 atoms): 3,363 to 9,725 s each on 4 vCPUs (AMD EPYC, Intel Xeon).", "r²SCAN+rVV10 relaxation in VASP, 6 runs (101 atoms): 469 to 3,201 s each on 16 vCPUs (AMD EPYC, Intel Xeon).", "r²SCAN response to a field in VASP, 4 runs (101 atoms): 1,365 to 2,714 s each on 16 vCPUs (AMD EPYC).", "r²SCAN response to a field in VASP (again, by damped steps, as the Born charges had missed their sum rule), 2 runs (101 atoms): 2,842 to 3,633 s each on 16 vCPUs (AMD EPYC).", "r²SCAN+rVV10 force constants in VASP, 4 runs (101 atoms): 1,068 to 1,928 s each on 16 vCPUs (AMD EPYC).", "r²SCAN+rVV10 elastic constants in VASP, 5 runs (101 atoms): 1,802 to 3,283 s each on 16 vCPUs (AMD EPYC, Intel Xeon).", "HSE06 levels in VASP, 4 runs (101 atoms): 153 to 247 s each on 16 vCPUs (AMD EPYC, Intel Xeon).", "r²SCAN optical spectrum in VASP, 4 runs (101 atoms): 639 to 1,029 s each on 16 vCPUs (AMD EPYC).", "r²SCAN+rVV10 elastic constants in VASP, with no result: 3,248 s on 16 vCPUs (AMD EPYC)."]}